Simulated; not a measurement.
{"formula": "Sc6Ni5Zn", "space_group": "Cmmm", "property": "Bader charges", "method": {"name": "r²SCAN, with Bader's analysis of the density", "program": "our DFT code", "known_error": "In our tests on over 100 crystals, our DFT code's and VASP's mean charges of an element differed by 0.01 e in the median, and by about 0.3 e at most, in perchlorates, where our DFT code's match a calculation with all the electrons."}, "notes": ["A Bader charge is not an oxidation state: in a salt it's usually smaller, and in an alloy it also counts how the atoms share the space.", "Our own script averages the atoms' charges, and gives any maximum of the density on a bond between two like atoms of a non-metal or metalloid to those atoms.", "Electrons between the atoms, as in an electride, count as an atom's unless the density has a maximum there."], "structure": {"cell": {"a": 4.489, "b": 13.47, "c": 6.363}, "sites": [["Sc", "4k", 0, 0, 0.2419], ["Sc", "8n", 0, 0.3302, 0.2466], ["Ni", "2b", 0.5, 0, 0], ["Ni", "4i", 0, 0.1667, 0], ["Ni", "4j", 0, 0.1658, 0.5], ["Zn", "2c", 0.5, 0, 0.5]], "relaxed_in": "r²SCAN", "starting_structure": "a calculated one from the Alexandria database"}, "values": {"mean_charges_e": {"Sc": 1.48, "Ni": -1.55, "Zn": -1.15}, "mean_basin_volumes_Å3": {"Sc": 11.0, "Ni": 21.1, "Zn": 20.8}}, "ground_state": {"method": "r²SCAN", "program": "our DFT code", "energy_above_hull_meV_per_atom": 12, "magnetic_order": "none"}, "run_times": {"this_property": ["Our DFT code, r²SCAN single point with Bader charges (12 atoms, 480 k-points): 17 s on 16 vCPUs (AMD EPYC)."]}}